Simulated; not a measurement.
{"series": "Cu in place of Ga at the dislocations of GaAs", "what_changes": "the dislocation", "about": "These values are gathered from the members' own records, and the series may have further members that aren't given here. A pair of members is compared in the methods that have both. The methods disagree on it if two put it in opposite orders, each by more than any stated margin, and it's otherwise too close to tell if one is within that margin. Signs are counted likewise. A percentage is null where the mean size is within the margin. Agreement between methods doesn't show that they're right.", "quantities": [{"quantity": "the binding energy at the best place found, with the Fermi level at mid-gap unless a note says otherwise, in eV (positive for attraction)", "methods_and_checks": ["Plane-wave PAW DFT, on periodic arrays of dislocations 1 to 4 nm apart. r²SCAN relaxed the structures, and the other methods are single points. This kind of calculation missed its small check against measurements. In Si, r²SCAN binds neutral O 44% and neutral B 90% more strongly than measured, and neutral Au 53% more weakly, though measurements average over sites. A weaker check of sites, mostly against images of nitride alloys, passed with 9 of 10: in eight cases in GaN, AlN and diamond (four from one experiment) r²SCAN puts the solute on the observed side of the core, as its size alone would, and in GaN it picks the dislocation that gathers more Al, but not the one that gathers more Mg. Binding energies in other hosts, and the charge levels, are unchecked."], "members": [{"member": "30° Shockley partial (As core)", "note": "Its charge is −2 at the core and −2 in the perfect crystal. Its record lists doubts."}, {"member": "30° Shockley partial (Ga core)", "note": "Its charge is 0 at the core and −2 in the perfect crystal.", "r²SCAN": 0.72, "HSE06": 0.9, "dielectric-dependent r²SCAN hybrid": 0.8}, {"member": "90° Shockley partial (As core; double period)", "note": "Its charge is −2 at the core and −2 in the perfect crystal. Its record lists doubts."}, {"member": "90° Shockley partial (Ga core; double period)", "note": "Its charge is 0 at the core and −2 in the perfect crystal.", "r²SCAN": 0.71, "HSE06": 0.81, "dielectric-dependent r²SCAN hybrid": 0.73}, {"member": "Frank partial of vacancy type (As core)", "note": "Its charge is 0 at the core and −2 in the perfect crystal. Its Fermi level is 58% of the way up the gap. Its record lists doubts.", "r²SCAN": 1.35, "HSE06": 1.48, "dielectric-dependent r²SCAN hybrid": 1.36}, {"member": "Frank partial of vacancy type (Ga core)", "note": "Its charge is 0 at the core and −2 in the perfect crystal.", "r²SCAN": 0.9, "HSE06": 1.01, "dielectric-dependent r²SCAN hybrid": 0.92}, {"member": "Lomer edge dislocation (As core)", "note": "Its charge is −2 at the core and −2 in the perfect crystal. Its Fermi level is 47% of the way up the gap. In r²SCAN the clean cell would itself take up charge at that Fermi level, so the neutral line isn't the true reference there. Its record lists other doubts."}, {"member": "perfect screw dislocation (glide set)", "note": "Its charge is 0 at the core and −2 in the perfect crystal.", "r²SCAN": 0.56, "HSE06": 0.77}, {"member": "perfect 60° dislocation (As core)", "note": "Its charge is 0 at the core and −2 in the perfect crystal.", "r²SCAN": 0.71, "HSE06": 0.82, "dielectric-dependent r²SCAN hybrid": 0.74}, {"member": "perfect 60° dislocation (Ga core)", "note": "Its charge is 0 at the core and −2 in the perfect crystal.", "r²SCAN": 0.65, "HSE06": 0.82, "dielectric-dependent r²SCAN hybrid": 0.66}]}]}